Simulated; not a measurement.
{"fragment": "HCOO", "formula": "CHO2", "covered_by": "PhMe*, 2 in the cell, or 1.1 a nm²", "abbreviations": {"PhMe": "toluene, C7H8"}, "face": "Mo(110)", "about": "Part of a network of reactions for the thermal atomic layer deposition of Mo on itself. The slab was cut from the crystal at rev-vdW-DF2's lattice (a = 3.149 Å), and is 6.7 Å thick, with its lowest 50% of atoms held. In rev-vdW-DF2's tests of this slab with Cl, CO and an adatom, a finer k-mesh than the energies' moved an energy of adsorption by up to 0.03 eV (1.5%), a wider cell (where the site was the same) by 0.02 eV (0.8%), and more held layers by 0.02 eV (0.9%), where the percentages are of those energies' mean size. ", "method": "Plane-wave PAW DFT in our DFT code. rev-vdW-DF2 made the structures and vibrations, from starts that learned potentials proposed, and r²SCAN+rVV10, optB88-vdW and RPBE are single points on those structures. optB88-vdW is close kin to rev-vdW-DF2, so their agreement shows little. RPBE has no dispersion, so it binds large fragments too weakly, to the slab and to each other. A star marks what is adsorbed. Energies are electronic, with no zero-point energy unless they say so. PET-MAD ran with D3 dispersion. The slab is Mo100, with its lowest 50 atoms held, in a cell of 1.75 nm² by 25 Å, with a dipole correction. Its k-mesh is 2×2 shifted for structures and 3×3 for energies, which are extrapolated from a Gaussian smearing of 0.2 eV. Each energy had a search for lower electronic states. rev-vdW-DF2's also tested for a magnet, and the other methods have spin only where it found one. In a bond or a structure the slab's atoms are marked (s) and the layer's (l), and z is from the slab's highest atom under the layer alone. Atoms count as bonded within 1.22 times the sum of their covalent radii plus 0.1 Å, and hollows of different stacking aren't told apart. Wavenumbers are with the slab held still, so by the reduced mass the stretch of a bond to one of its atoms is too low, by up to about half where that atom is much the lighter. The layer is held still too, so the stretch of a heavy atom's bond to one of its light atoms can be several times too low. The layer's copies are spectators, and whatever the equation names is added to them. Every structure has that same count, which stay whole on the slab but are arranged anew, and its energy is taken against the layer alone, as its own search arranged it, which needn't be the lowest way. What is added can squeeze the spectators into the rest of a small cell, which can cost more than on a wide face at this coverage. Only a metal atom that is added, bare or in a complex, may bond to spectators, and not if one of its ligands is their like. Any other bond to one counts as another species, and so as another step. Whether such a layer would form, or last at a process's temperature, isn't tested here.", "the_layer_alone_in_rev-vdW-DF2": {"copies_by_their_bonds": {"C to 1 Mo (×3); C to 2 Mo (×2); C to 3 Mo": 2}}, "known_errors": ["Against 9 binding energies of H, O and small molecules on Ru, Rh and Ir, derived from measurements, the mean absolute error was 0.33 eV (29% of the mean size) in rev-vdW-DF2, 0.49 (43%) in r²SCAN+rVV10, 0.33 (29%) in optB88-vdW and 0.29 (25%) in RPBE. In rev-vdW-DF2, all of them were too strong. RPBE's error is mostly that of NH₃ and two alkanes, which it binds too weakly or not at all. In rev-vdW-DF2, 7 differences between them of over 0.2 eV (0.61 on average) were 25% off, and 100% had the right sign. So rev-vdW-DF2 missed our pass mark (0.2 eV and 25%, with differences under 50% off and 85% right in sign). Trends between faces are barely tested. No measured case had a halogen, a precursor or a large ligand, or was on Mo or a compound.", "That check is of clean faces. Among spectators only two values were checked, water's binding among O on Ru and CO's barrier to burning among O on Rh (with 0.44 of a layer, against the measured 0.5), and the mean absolute error was 0.18 eV (20% of the mean size) in rev-vdW-DF2, 0.33 (37%) in r²SCAN+rVV10, 0.18 (21%) in optB88-vdW and 0.27 (30%) in RPBE. These are too few for a pass.", "A lower arrangement may exist. A fragment that is no step's reactant has seldom had such a start.", "Of 161 random states and tops on covered faces, a search twice as long from another seed found one lower by over 0.1 eV for 29 (18%), by 1.12 eV at most, and only a higher one for 25. It found one for 1 of the 2 that had none.", "In 14 random cases with no spin in the narrower cells, VASP's r²SCAN+rVV10 gave the saddles' heights over their two ends within 0.008 eV of this program's on average (1.0% of their mean size), and 0.04 eV at worst."], "search": "The learned potential PET-MAD relaxed 73 starts, and then 48 changes to the lowest. Another learned potential relaxed the lowest again. DFT relaxed 4 of the proposed structures.", "reaction": "2 H2O(g) + CH4(g) → HCOO* + 3.5 H2(g)", "its_energy_eV": {"covered": {"rev-vdW-DF2": -0.21, "r²SCAN+rVV10": -0.17, "optB88-vdW": -0.31, "RPBE": 0.95, "range": "1.26 eV, 307% of their mean size (0.14 eV without RPBE)", "signs": "differ, but only by RPBE's"}, "clean": {"rev-vdW-DF2": -0.16, "r²SCAN+rVV10": -0.11, "optB88-vdW": -0.26, "RPBE": 0.98}}, "rise_from_the_clean_face_eV": {"rev-vdW-DF2": -0.05, "r²SCAN+rVV10": -0.06, "optB88-vdW": -0.05, "RPBE": -0.03, "range": "0.03 eV, of values near zero (0.01 eV without RPBE)", "signs": "too near zero to tell"}, "in_rev-vdW-DF2": {"bonded": "O to 2 Mo (×2); C to 2 Mo", "bonded_on_the_clean_face": "O to 2 Mo (×2); C to 2 Mo", "bonds_to_the_slab_Å": {"O1–Mo(s)": [2.17, 2.19], "C2–Mo(s)": [2.24, 2.62], "O4–Mo(s)": [2.15, 2.18]}, "own_bonds_Å": {"O1–C2": 1.38, "C2–H3": 1.1, "C2–O4": 1.38}, "bader_charge_e": -1.34, "bader_charges_e": {"O1": -1.11, "C2": 0.82, "H3": 0.06, "O4": -1.11}, "work_function_eV": {"the_layer_alone": 3.99, "with_it": 3.94}, "wavenumbers_cm-1": "133 212 233 349 373 463 580 808 1027 1067 1275 2990", "to_the_nearest_spectators_Å": ["O1–H(l) 2.94", "H3–H(l) 3.69"], "structure_Å": "O1 0.00 0.00 1.59; C2 0.27 1.34 1.78; H3 0.83 1.53 2.71; O4 -0.75 2.23 1.58; Mo(s) -1.36 -0.18 -0.12; Mo(s) 1.41 -0.14 -0.06; Mo(s) 0.57 2.51 -0.09; Mo(s) -2.20 2.48 -0.04; H(l) 2.00 -1.91 2.60; H(l) 4.19 3.04 2.44"}, "notes": ["Some of the clean face's values are from a cell of another width."], "run_times": ["a search for a fragment's layers with the learned potential PET-MAD (175 atoms): 1,630 s on 16 vCPUs (AMD EPYC).", "anneals by molecular dynamics, and relaxations with a learned potential, and not DFT (130 atoms): 56 s on one shared H100.", "relaxations with a learned potential, and not DFT, 2 runs (130 to 134 atoms): 1 to 2 s each on one shared H100.", "rev-vdW-DF2 relaxation of a slab in our DFT code, 8 runs (130 to 134 atoms): 280 to 601 s each on 16 vCPUs (AMD EPYC, Intel Xeon).", "rev-vdW-DF2 single point on a slab in our DFT code, with a search for lower electronic states, 3 runs (130 to 134 atoms): 67 to 812 s each on 16 vCPUs (AMD EPYC, Intel Xeon).", "a search for a fragment's poses with the learned potential PET-MAD (104 atoms): 694 s on 16 vCPUs (Intel Xeon).", "a search for a fragment's poses among spectators with the learned potential PET-MAD (134 atoms): 542 s on 16 vCPUs (AMD EPYC).", "r²SCAN+rVV10 single point on a slab in our DFT code, with a search for lower electronic states, 2 runs (130 to 134 atoms): 367 to 404 s each on 16 vCPUs (AMD EPYC).", "optB88-vdW single point on a slab in our DFT code, with a search for lower electronic states, 2 runs (130 to 134 atoms): 108 to 174 s each on 16 vCPUs (AMD EPYC, Intel Xeon).", "RPBE single point on a slab in our DFT code, with a search for lower electronic states, 2 runs (130 to 134 atoms): 97 to 120 s each on 16 vCPUs (AMD EPYC, Intel Xeon).", "rev-vdW-DF2 force constants of an adsorbate by finite differences in our DFT code (134 atoms): 2,236 s on 16 vCPUs (Intel Xeon)."]}